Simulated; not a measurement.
{"formula": "Ba2BiNbO6", "space_group": "R-3", "property": "dielectric response", "method": {"name": "r²SCAN perturbation theory, at 0 K", "program": "dft", "known_error": "In our tests of r²SCAN on salts of Pb or Bi, without spin–orbit coupling, no electronic permittivity under 10 was compared with a measurement."}, "notes": ["The indices and the reflectance, at normal incidence, hold well below the gap and above the vibrations, and the polarisability is by Clausius and Mossotti's relation. A single permittivity is a mean over directions, and the single index and the reflectance follow from the mean electronic permittivity. The principal indices are listed lowest first, and the birefringence is their spread.", "Tensors have x along a and y in the plane of a and b, and a Born tensor is that of the atom at its site's listed position, with a row for each direction of the field.", "The listed frequencies are harmonic, at Γ and transverse, with each degenerate set given once. Stability away from Γ wasn't calculated.", "The remaining notes are on the crystal's structure and ground state.", "With spin–orbit coupling a gap in r²SCAN is usually too narrow, so it needn't be nearer the real one than the gap without."], "caution": "Some of these results are doubtful; see the notes after them.", "structure": {"cell": {"a": 6.095, "c": 14.709}, "sites": [["Ba", "6c", 0, 0, 0.2512], ["Bi", "3a", 0, 0, 0], ["Nb", "3b", 0, 0, 0.5], ["O", "18f", 0.0297, 0.4612, 0.2446]], "relaxed_in": "r²SCAN", "starting_structure": "a calculated one from the Materials Project"}, "values": {"static_permittivity": null, "electronic_permittivity": 5.46, "ionic_permittivity": null, "refractive_index": 2.34, "principal_refractive_indices": [2.325, 2.344, 2.344], "birefringence": 0.019, "reflectance_below_the_gap": 0.161, "electronic_polarisability_Å3_per_formula_unit": 22.5, "static_permittivity_tensor": null, "electronic_permittivity_tensor": [[5.49, 0, 0], [0, 5.49, 0], [0, 0, 5.4]], "born_charges_e": [{"site": "Ba", "mean": 2.73, "tensor": [[2.79, 0.01, 0], [-0.01, 2.79, 0], [0, 0, 2.62]]}, {"site": "Bi", "mean": 5.59, "tensor": [[5.77, -0.43, 0], [0.43, 5.77, 0], [0, 0, 5.23]]}, {"site": "Nb", "mean": 8.12, "tensor": [[8.11, 0.3, 0], [-0.3, 8.11, 0], [0, 0, 8.16]]}, {"site": "O", "mean": -3.2, "tensor": [[-3.83, -1.21, 1.67], [-1.24, -2.65, 1.08], [1.8, 1.07, -3.1]]}], "infrared_active_frequencies_cm-1": [42, 52, 101, 108, 175, 215, 274, 278, 353, 373], "permittivity_that_each_adds": null, "other_optical_frequencies_cm-1": [22, 88, 115, 184, 341, 366, 513, 752], "highest_polar_longitudinal_frequency_cm-1": 646}, "ground_state": {"method": "r²SCAN", "program": "dft", "energy_above_hull_meV_per_atom": 22, "magnetic_order": "none"}, "notes_on_the_results": {"notes": ["The static permittivity is too unsure to count as a result. It rests on a polar vibration so soft, at 42 cm⁻¹, that a small error in the forces would change it by more than a fifth. As calculated, the static permittivity would be 389 in the plane of a and b and 558 along c, with a mean of 445. The polar vibrations' mean frequency, weighted by what each adds and taken over inverse squares, is only roughly 48 cm⁻¹.", "The lowest optical vibration's kinetic energy is 87% O and 13% Ba, and the highest one's 100% O.", "The lowest vibration at Γ, at 22 cm⁻¹, is too near zero to tell whether the crystal would distort.", "The structure's symmetry forbids piezoelectricity.", "The remaining notes are on the crystal's structure and ground state.", "Without spin–orbit coupling, a wide gap in r²SCAN of an oxide of Bi is typically within about 10% of the measured edge of absorption."]}, "run_times": {"this_property": ["r²SCAN DFPT Γ-point phonons, permittivity and Born charges with their ground state (10 atoms, 98 k-points, further k-points of its own for the field's response): 36 s on 4 vCPUs (AMD EPYC 9R45).", "r²SCAN DFPT Γ-point phonons with their ground state (10 atoms, 7×7×7 k-mesh): 2.6 min on 4 vCPUs (Intel Xeon 6975P-C).", "Together these used 13 vCPU-minutes."]}}